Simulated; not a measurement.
{"formula": "Ba2Mg7F18", "space_group": "P-1", "property": "band gap under pressure", "method": {"name": "r²SCAN, from cells of slightly less and more volume with the shape and atoms relaxed, at 0 K", "program": "dft", "known_error": "In our tests of r²SCAN on nine mostly stiff crystals without moments, the gap's dE/d ln V was on average 1.0 eV from the measured one and its dE/dP 7 meV per GPa, though a soft crystal's error per GPa can be many times that."}, "notes": ["The remaining notes are on the crystal's structure and ground state.", "The gap of a halide in r²SCAN is typically 25 to 35% too narrow, by our tests."], "structure": {"cell": {"a": 6.917, "b": 7.177, "c": 7.421, "alpha": 94.48, "beta": 92.65, "gamma": 116.19}, "sites": [["Ba", "2i", 0.3138, 0.6893, 0.1326], ["Mg", "1a", 0, 0, 0], ["Mg", "2i", 0.18, 0.3828, 0.695], ["Mg", "2i", 0.1912, 0.8754, 0.6802], ["Mg", "2i", 0.389, 0.2704, 0.3789], ["F", "2i", 0.0789, 0.2781, 0.9233], ["F", "2i", 0.0955, 0.1312, 0.257], ["F", "2i", 0.1045, 0.6065, 0.7783], ["F", "2i", 0.103, 0.7714, 0.4291], ["F", "2i", 0.2796, 0.0097, 0.9405], ["F", "2i", 0.2901, 0.1734, 0.6183], ["F", "2i", 0.3232, 0.5118, 0.4775], ["F", "2i", 0.4777, 0.5595, 0.8184], ["F", "2i", 0.4933, 0.9213, 0.6805]], "relaxed_in": "r²SCAN", "starting_structure": "a calculated one from the Open Quantum Materials Database"}, "values": {"gap_slope_with_pressure_meV_per_GPa": 85.4, "gap_slope_with_log_volume_eV": -6.66, "least_direct_gap_slope_with_log_volume_eV": -6.41, "hydrostatic_bulk_modulus_GPa": 78.0}, "ground_state": {"method": "r²SCAN", "program": "dft", "energy_above_hull_meV_per_atom": 0, "band_gap_eV": 8.3, "magnetic_order": "none"}, "notes_on_the_results": {"notes": ["With 2% less and more volume (steps of 0.02 in ln V), and the shape and atoms relaxed, the pressure changes by +1.63 and −1.48 GPa, which is a bulk modulus of 78.0 GPa. Each 1% of volume changes a by 0.30%, b by 0.29% and c by 0.40%, and the angles too.", "The r²SCAN gap changes by +130 meV when squeezed and by −136 meV when stretched, so dE/d ln V is −6.66 eV and dE/dP is 85.4 meV per GPa.", "The least direct gap changes by +129 meV when squeezed and by −127 meV when stretched, so its dE/d ln V is −6.41 eV and its dE/dP is 82.1 meV per GPa."]}, "run_times": {"this_property": ["r²SCAN relaxation in a fixed cell, 9 runs (27 atoms, 144 k-points): from 25 s (1 step) to 49 s (4 steps) on 16 vCPUs (AMD EPYC), summing to 5.7 min.", "r²SCAN single point with band energies, 3 runs (27 atoms, 36 k-points): from 9 s (bands at 36 k-points) to 18 s (bands at 77 k-points) on 16 vCPUs (AMD EPYC), summing to 38 s.", "Together these used 1.7 vCPU-hours."]}}